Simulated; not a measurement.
{"formula": "SrClF", "space_group": "P4/nmm", "property": "point defect", "of": {"defect": "Cl vacancy"}, "method": {"name": "DD-RSH-CAM supercell at one k-point, with the atoms held where r²SCAN left them after a search in PBEsol, and corrected for its size", "program": "VASP 6.6.1, with our DFT code for the band gap and the permittivities, and pydefect 0.10.1 for the correction", "known_error": "Seven anion vacancies' levels were 0.2 eV from measured ones on average."}, "notes": ["Charges from +1 to −1 were calculated, in a supercell of 48 atoms whose images lie 10.8 Å apart. There, at one mean-value k-point, away from Γ, VASP relaxed six defect structures with PBEsol, and then, with r²SCAN, the best at each charge that the defect held. A relaxation stops, often at its first step in the second functional, once it is predicted to gain under 4 meV more in the first or 8 meV in the second, and that gain is counted. One that runs out of steps may have up to 50 meV left. The size correction (after Kumagai and Oba) uses a static permittivity of 8.1.", "In our tests on seven alkali halides, DD-RSH-CAM's gap was within 0.45 eV of the measured one in five, and 0.8 and 1.3 eV too wide in the two fluorides. So this gap may be too wide, and levels may lie nearer one edge or both than is given.", "The remaining notes are on the crystal's structure and ground state.", "The gap of a halide in r²SCAN is typically 25 to 35% too narrow, by our tests."], "values": {"host_band_gap_eV": 9.41, "stable_charges": [1, 0, -1], "transition_levels": [{"charges": "+1/0", "above_valence_band_eV": 6.96, "below_conduction_band_eV": 2.46}, {"charges": "0/-1", "above_valence_band_eV": 7.92, "below_conduction_band_eV": 1.5}]}, "structure": {"origin_choice": 2, "cell": {"a": 4.124, "c": 6.98}, "sites": [["Sr", "2c", 0.25, 0.25, 0.2002], ["Cl", "2c", 0.25, 0.25, 0.6453], ["F", "2a", 0.75, 0.25, 0]], "relaxed_in": "r²SCAN", "starting_structure": "a measured one from the Crystallography Open Database"}, "ground_state": {"method": "r²SCAN", "program": "our DFT code", "energy_above_hull_meV_per_atom": 0, "magnetic_order": "none"}, "notes_on_the_results": {"notes": ["VASP then ran DD-RSH-CAM on three of the defect's structures and on the perfect cell, with the atoms held. Those are the states that were stable in r²SCAN or might become so, and the hybrid hasn't tested any other charge. The valence-band top is the perfect cell's highest level, moved by r²SCAN's step from its k-point to the true top, and the gap of 9.4 eV is DD-RSH-CAM's by our DFT code. DD-RSH-CAM's share of exact exchange falls from 100% at short range to 36% at long range, which is the inverse of the crystal's electronic permittivity, and is half way between at 0.3 Å.", "As the Fermi level rises through the gap, the defect's charge goes from +1 to 0, then −1. (+1/0) lies 6.96 eV above the valence-band top and 2.46 eV below the conduction-band bottom. (0/−1) lies 7.92 eV above the valence-band top and 1.50 eV below the conduction-band bottom.", "Counting from the valence-band top, the study from r²SCAN's energies, in HSE06's gap of 7.4 eV, has (+1/0) at 5.53 eV; (0/−1) at 6.60 eV. That puts (+1/0) 1.84 eV and (0/−1) 0.76 eV below HSE06's conduction-band bottom.", "At a charge of +1, its 5 nearest Sr (at first 3.11 Å away) move about 0.15 Å outwards, its 4 nearest F (at first 3.22 Å away) move about 0.15 Å inwards, and its 4 nearest Cl (at first 3.55 Å away) move about 0.2 Å inwards. At a charge of 0, with one unpaired electron and 68% of the atoms' spin on five Sr and two Cl, its 5 nearest Sr (at first 3.11 Å away) move by under 0.05 Å on average, its 4 nearest F (at first 3.22 Å away) move by under 0.05 Å on average, and its 4 nearest Cl (at first 3.55 Å away) move about 0.05 Å inwards. At a charge of −1, its 5 nearest Sr (at first 3.11 Å away) move about 0.15 Å inwards, its 4 nearest F (at first 3.22 Å away) move about 0.05 Å outwards, and its 4 nearest Cl (at first 3.55 Å away) move about 0.05 Å outwards."]}, "run_times": {"this_property": ["Our DFT code, r²SCAN DFPT permittivity and Born charges with their ground state (6 atoms, 72 k-points, further k-points of its own for the field's response): 10 s on 4 vCPUs (AMD EPYC).", "Our DFT code, RPA@r²SCAN dielectric matrix at one q-point with its ground state (6 atoms, 4 k-points, 1,065 empty bands, 150 eV screening cutoff): 6 s on 16 vCPUs (AMD EPYC).", "Our DFT code, DD-RSH-CAM single point (6 atoms, 75 k-points): 10 s on 16 vCPUs (Intel Xeon).", "Our DFT code, r²SCAN single point (6 atoms, 72 k-points): 8 s on 4 vCPUs (Intel Xeon).", "Our DFT code, HSE06 single point (6 atoms, 75 k-points): 8 s on 16 vCPUs (Intel Xeon).", "Our DFT code, r²SCAN single point with band energies (6 atoms, 245 k-points, bands at 4 k-points): 9 s on 4 vCPUs (Intel Xeon).", "Our DFT code, r²SCAN DFPT Γ-point phonons, permittivity and Born charges with their ground state (6 atoms, 72 k-points, further k-points of its own for the field's response): 15 s on 4 vCPUs (AMD EPYC).", "pydefect, finite-size charge corrections, 7 runs: 2 to 3 s each on 4 vCPUs (AMD EPYC), summing to 16 s.", "Its runs, timed or not, include those on the perfect crystal, and the semilocal search for the defect's structures."]}}